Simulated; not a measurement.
{"formula": "Bi3(TeO6)(BO3)", "space_group": "P6_3", "property": "Pockels effect", "method": {"name": "r²SCAN perturbation theory for χ⁽²⁾, the Raman tensors, the Born charges and the vibrations at Γ, in a clamped cell at 0 K and at low optical frequency", "program": "The DFT code, with our own scripts for combining those by Veithen, Gonze and Ghosez's formula", "known_error": "In our tests on ten bulk crystals with gaps over 1.5 eV in r²SCAN, a main entry was typically 16% from the measured one and 0.6 to 1.3 times it, but three or four times off against films of AlN and GaN, and other entries were rougher."}, "notes": ["r is in Voigt's notation, with x along a and z along c. Symmetry gives the entries that aren't listed, and all change sign in the inverted crystal.", "Each largest value is over all polarisations of the light and directions of the field. The field's sense, which isn't given, is the one that makes r positive, and its parts' signs follow that.", "A field E changes the refractive index n by −n³rE/2.", "Where a cation has a lone pair, as Pb, Bi and Sn can, r²SCAN can greatly overstate the polar distortion, as it did in PbTiO₃ and Sn₂P₂S₆.", "The tests that give the known error had no compound of Bi.", "The values leave out spin–orbit coupling.", "The remaining notes are on the crystal's structure and ground state.", "With spin–orbit coupling a gap in r²SCAN is usually too narrow, so it needn't be nearer the real one than the gap without."], "structure": {"cell": {"a": 8.798, "c": 5.87}, "sites": [["Bi", "6c", 0.0491, 0.3466, 0], ["B", "2a", 0, 0, 0.1851], ["Te", "2b", "1/3", "2/3", 0.5275], ["O", "6c", 0.079, 0.1799, 0.6798], ["O", "6c", 0.1249, 0.5842, 0.7161], ["O", "6c", 0.2141, 0.7538, 0.3395]], "relaxed_in": "r²SCAN", "starting_structure": "a measured one from the Crystallography Open Database"}, "values": {"largest_r_pm_per_V": 5.96, "largest_n3r_pm_per_V": 61.8, "largest_n3r_over_the_permittivity_along_the_field_pm_per_V": 1.88, "of_the_largest_r": {"light_polarised": "along c", "field": "along c", "electrons_part_pm_per_V": 1.22, "ions_part_pm_per_V": 4.74, "clamped_permittivity_along_the_field": 44.3, "vibrations_that_give_most": [{"frequency_cm-1": 92, "part_pm_per_V": 3.94, "kinetic_energy": "37% on Te, 31% on Bi and 29% on O"}, {"frequency_cm-1": 279, "part_pm_per_V": 1.17, "kinetic_energy": "79% on O and 13% on Te"}]}, "of_the_largest_n3r_over_the_permittivity": {"light_polarised": "at θ = 38° from z, at any φ", "field": "at θ = 65° from z and at the light's φ plus 22°", "refractive_index": 2.18, "r_pm_per_V": 4.07, "electrons_part_pm_per_V": 0.59, "ions_part_pm_per_V": 3.48, "clamped_permittivity_along_the_field": 22.4, "vibrations_that_give_most": [{"frequency_cm-1": 92, "part_pm_per_V": 1.51, "kinetic_energy": "37% on Te, 31% on Bi and 29% on O"}, {"frequency_cm-1": 69, "part_pm_per_V": 0.63, "kinetic_energy": "89% on Bi"}]}, "r_pm_per_V": {"r33": 5.96, "r13": 3.41, "r51": 2.1, "r41": -0.84}, "electrons_parts_pm_per_V": {"r33": 1.22, "r13": 0.28, "r51": 0.28, "r41": 0.0}, "ions_parts_pm_per_V": {"r33": 4.74, "r13": 3.13, "r51": 1.82, "r41": -0.84}, "refractive_indices_for_light_polarised": {"across c": 2.178, "along c": 2.181}}, "ground_state": {"method": "r²SCAN", "program": "dft", "energy_above_hull_meV_per_atom": 0, "magnetic_order": "none"}, "notes_on_the_results": {"notes": ["The electrons' response keeps r²SCAN's own gap, which is about 3.5 eV on its k-mesh, though a mesh can miss the band edges. The cell is clamped, as above its acoustic resonances, so the part that a piezoelectric strain adds is left out.", "The product n³r is largest for about the same light and field as r.", "The remaining notes are on the crystal's structure and ground state.", "Without spin–orbit coupling, a wide gap in r²SCAN of an oxide of Bi is typically within about 10% of the measured edge of absorption."]}, "run_times": {"this_property": ["r²SCAN DFPT Raman tensors and χ⁽²⁾ with their ground state (28 atoms, 12 k-points, 36-point k-mesh for the density and further k-points of its own for the field's response): 1.9 min on 16 vCPUs (AMD EPYC).", "r²SCAN DFPT Γ-point phonons, permittivity and Born charges with their ground state (28 atoms, 36 k-points, further k-points of its own for the field's response): 1.8 min on 16 vCPUs (AMD EPYC).", "Together these used 60 vCPU-minutes."]}}